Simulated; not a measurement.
{"material": "an amorphous solid of 70.0% TeO₂, 30.0% B₂O₃ by moles", "nominal_atomic_percent": {"B": 16.67, "O": 63.89, "Te": 19.44}, "how_its_cells_were_made": "The learned potential PET-MAD-S 1.6 cooled 6 melts of about 98 atoms (starting temperature 3000 to 4000 K) at 81 to 110 K/ps, with its pressure corrected to DFT's, to 45% of their starting temperature, and then to 300 K in a few ps. VASP, in r²SCAN+rVV10 without spin, then relaxed each glass's atoms and volume at 0 K. Springs kept the hot anions from pairing. So fast a quench leaves more disorder than a real glass has, and the composition may really crystallise or unmix.", "cells": 6, "density": {"method": "The volume that VASP's r²SCAN+rVV10 gave after the learned potential's quench.", "known_error": "It was 4% from the measured density (root mean square) in 45 oxide glasses and dense films.", "g_per_cm3": 4.49}, "thermal_conductivity": {"method": "Calculated by the harmonic theory of Allen and Feldman, in r²SCAN+rVV10 without spin, by our plane-wave PAW DFT code. That relaxed each cell's atoms again at its volume, to 0.003 eV/Å, and found its force constants by perturbation theory, at 500 eV and Γ. They were interpolated to 4×4×4 wavevectors, with the long-ranged forces of the Born charges. A mode's diffusivity sums its couplings to the others by the heat flux, and we gave that sum's delta function a Gaussian's standard deviation of 1.3 to 1.4 meV, which is four spacings of the lower half of the modes. The modes have Bose–Einstein statistics, and the structure is frozen at every temperature. Anharmonicity, the long free paths of sound waves, any electrons' heat and a film's interfaces are left out.", "known_error": "It usually reads low, and it failed its check on films. For about 55 bulk oxide glasses at room temperature, it gave a median 0.8 of the measured value, and 0.65 to 1.1 for eight in ten. About a quarter of those were measured as diffusivities, which we multiplied by our own heat capacities. For 19 oxide and nitride films the median was 0.8 too, but that range was 0.5 to 1.6, and it predicted the changes between one laboratory's films no better than assuming none. In–Zn and In–Ga–Zn oxides read 0.45 to 0.75, and no oxide of Hf or Zr could be checked. Other temperatures are nearly unchecked, and the cold values can be much lower still, as Si₃N₄'s was at 100 K.", "numerical_tests": "In tests on three to fourteen oxide cells each, other k-points, a higher cutoff or HSE06 moved the value at 300 K by under 2%. Twice the atoms moved Al₂O₃'s by 2%, and SiO₂'s by −1 ± 8%. VASP's force constants, with our own sum, agreed within 3% in two cells.", "cautions": ["Some of these results are doubtful; see the notes after them."], "at_300_k_w_per_m_k": 0.481, "its_standard_error_over_the_cells": 0.02, "by_cell_at_300_k_w_per_m_k": {"1": 0.519, "2": 0.473, "3": 0.515, "4": 0.47, "5": 0.415, "6": 0.492}, "thermal_diffusivity_at_300_k_mm2_per_s": 0.24, "by_temperature_w_per_m_k": {"100 K": 0.287, "150 K": 0.362, "200 K": 0.414, "250 K": 0.452, "300 K": 0.481, "400 K": 0.521, "500 K": 0.547, "600 K": 0.564}, "notes_on_the_results": {"cautions": ["In cells 2 and 5, some interpolated modes away from Γ are imaginary, and are left out."]}}, "minimum_thermal_conductivity": {"method": "Cahill and Pohl's formula, for comparison, with the speeds of sound from Voigt's averages of VASP's r²SCAN+rVV10 elastic constants. For those a learned potential proposed how the ions follow a strain.", "known_error": "For about 75 oxides and nitrides, the value at 300 K was a median 1.0 times the measured one, and 0.7 to 1.6 for eight in ten. Such cells' Young's moduli average about a fifth under the measured ones, so the speeds are probably a tenth low.", "longitudinal_and_transverse_speeds_km_per_s": [3.59, 2.05], "at_300_k_w_per_m_k": 0.71, "at_high_temperature_w_per_m_k": 0.75}, "thermodynamics": {"method": "Our harmonic sums over the same r²SCAN+rVV10 modes of our DFT code, at constant volume.", "known_error": "They weren't checked against measurements. They leave out anharmonicity, expansion, the glass transition and the configurational entropy.", "heat_capacity_j_per_g_k": {"100 K": 0.199, "150 K": 0.281, "200 K": 0.348, "250 K": 0.402, "300 K": 0.446, "400 K": 0.511, "500 K": 0.555, "600 K": 0.584}, "vibrational_entropy_at_300_k_j_per_k_and_mole_of_atoms": 18.7, "zero_point_energy_mev_per_atom": 90.3}, "vibrations": {"method": "Our sums over the same harmonic r²SCAN+rVV10 modes and Allen–Feldman diffusivities of our DFT code, with the cells pooled. A participation ratio is 1 where all atoms share a mode's energy equally.", "known_error": "They weren't checked against measurements. In four cells of various glasses, VASP's wavenumbers agreed within about 5 cm⁻¹ (root mean square). So small a cell describes the lowest band poorly, and overstates a localised mode's participation ratio.", "columns": ["per cent of the modes", "their mean diffusivity in mm²/s", "per cent of the conductivity at 300 K", "their mean participation ratio at Γ", "per cent of the infrared intensity at Γ, by the Born charges of every cell"], "by_wavenumber_per_cm": {"0 to 100": [11.9, 0.441, 33.0, 0.26, 0.9], "100 to 200": [15.6, 0.268, 25.5, 0.33, 3.7], "200 to 300": [13.3, 0.233, 17.5, 0.34, 7.9], "300 to 400": [9.7, 0.183, 9.0, 0.25, 6.4], "400 to 500": [8.1, 0.124, 4.4, 0.18, 4.8], "500 to 600": [6.3, 0.09, 2.1, 0.17, 6.2], "600 to 700": [10.1, 0.147, 4.4, 0.2, 12.3], "700 to 800": [6.8, 0.148, 2.5, 0.17, 6.8], "800 to 900": [4.0, 0.092, 0.7, 0.1, 5.9], "900 to 1000": [3.1, 0.069, 0.3, 0.09, 5.1], "1000 to 1100": [2.1, 0.068, 0.2, 0.09, 4.6], "1100 to 1200": [1.3, 0.059, 0.1, 0.05, 5.3], "1200 to 1300": [2.9, 0.151, 0.2, 0.07, 14.3], "1300 to 1400": [3.2, 0.17, 0.2, 0.08, 12.2], "1400 to 1500": [1.2, 0.093, 0.0, 0.06, 3.5], "1500 to 1600": [0.1, 0.006, 0.0, 0.04, 0.1]}}, "dielectric_response": {"method": "Perturbation theory in r²SCAN+rVV10 by our DFT code, on a shifted 2×2×2 mesh, with the ions' part from the harmonic modes at Γ. One soft mode can dominate that part in a cell, so these are medians over every cell.", "known_error": "These weren't themselves checked against measurements. In 356 oxide cells both constants were a median 2% above those of a method in VASP, whose static constant erred by about 25% against measured oxides. That one was 1.6 to 1.8 times too high for five of nine films with much La or Zr, and only 0.4 to 0.6 of the four highest measured constants, those of Nb₂O₅, SrTa₂O₆, LaLuO₃ and a bismuth borate.", "electronic_dielectric_constant": 3.75, "static_dielectric_constant": 14.6, "mean_born_charges_e": {"B": 2.54, "O": -1.94, "Te": 4.18}}, "run_times": ["r²SCAN+rVV10 relaxation, perturbation theory with a field and Allen–Feldman sums in our DFT code, 6 runs (97 to 102 atoms): 539 to 595 s each on 16 vCPUs (AMD EPYC)."]}